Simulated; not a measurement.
{"formula": "Ni2Pt", "space_group": "C2/m", "property": "Bader charges", "method": {"name": "r²SCAN, with Bader's analysis of the density", "program": "our DFT code", "known_error": "In our tests on over 100 crystals, our DFT code's and VASP's mean charges of an element differed by 0.01 e in the median, and by about 0.3 e at most, in perchlorates, where our DFT code's match a calculation with all the electrons."}, "notes": ["Sites are numbered by element in the order of the structure's list, and are given only where an element's atoms differ by 0.05 e or more.", "A Bader charge is not an oxidation state: in a salt it's usually smaller, and in an alloy it also counts how the atoms share the space.", "Our own script averages the atoms' charges, and gives any maximum of the density on a bond between two like atoms of a non-metal or metalloid to those atoms.", "Electrons between the atoms, as in an electride, count as an atom's unless the density has a maximum there.", "The values leave out spin–orbit coupling.", "The remaining notes are on the crystal's structure and ground state.", "r²SCAN can give a metal moments that are too large, or that the real one lacks, and can choose the wrong order."], "values": {"mean_charges_e": {"Ni": 0.29, "Pt": -0.57}, "charges_of_unlike_sites_e": {"Ni1": 0.23, "Ni2": 0.32, "Ni3": 0.3}, "mean_basin_volumes_Å3": {"Ni": 10.2, "Pt": 16.5}}, "structure": {"cell": {"a": 8.098, "b": 3.696, "c": 5.171, "beta": 107.14}, "sites": [["Ni", "2a", 0, 0, 0], ["Ni", "2c", 0, 0, 0.5], ["Ni", "4i", 0.3316, 0, 0.1641], ["Pt", "4i", 0.34, 0, 0.6791]], "relaxed_in": "r²SCAN", "starting_structure": "a calculated one from the Alexandria database"}, "ground_state": {"method": "r²SCAN", "program": "our DFT code", "energy_above_hull_meV_per_atom": 9, "magnetic_order": "ferromagnetic"}, "run_times": {"this_property": ["Our DFT code, r²SCAN single point with Bader charges (6 atoms, 1,280 k-points, spin-polarised): 74 s on 16 vCPUs (AMD EPYC)."]}}